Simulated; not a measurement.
{"formula": "YCoC2", "space_group": "Amm2", "property": "vacancy", "of": {"defect": "Y vacancy", "charge": 0}, "method": {"name": "r²SCAN supercell, relaxed in a fixed cell", "program": "dft", "known_error": "In 25 pure metals the vacancy's energy was 0.3 eV from the measured one on average and up to 1.1 eV off; no alloy or metallic compound was checked, and of magnetic compounds only two oxides, whose O vacancies were 0.3 and 0.9 eV too high."}, "notes": ["It is in a supercell of 64 atoms that repeats every 9.3 Å.", "In the compound the chemical potential of Y is at most its element's, and wherever it is lower, the vacancy costs less by as much.", "The remaining notes are on the crystal's structure and ground state.", "The crystal lies 5 meV per atom above another structure of this formula, one built by analogy with a form of SmCoC₂, in space group Cc.", "r²SCAN puts the magnetic metals Cr, Fe and Co too low in energy beside many of their compounds, so one that has been made can seem unstable, most of all where that element is among its competing phases."], "values": {"formation_energy_with_its_atom_put_in_its_element_eV": 4.92, "the_same_with_no_atom_moved_eV": 5.23, "element_as": "hcp Y (space group P6_3/mmc, ferromagnetic in r²SCAN, unlike the real metal; the moments lower that metal by about 40 meV per Y atom)", "change_of_net_moment_muB": 0.0}, "structure": {"cell": {"a": 3.582, "b": 4.473, "c": 5.958}, "sites": [["Y", "2a", 0, 0, 0], ["Co", "2b", 0.5, 0, 0.3847], ["C", "4e", 0.5, 0.1538, 0.6932]], "relaxed_in": "r²SCAN", "starting_structure": "a calculated one from the Materials Project"}, "ground_state": {"method": "r²SCAN", "program": "dft", "energy_above_hull_meV_per_atom": 5, "magnetic_order": "none"}, "notes_on_the_results": {"notes": ["Relaxing moves the nearest atoms: 8 C by 0.06 Å outwards on average; 6 Co by under 0.01 Å.", "Some of its spins oppose each other, with up to 0.9 μB on one atom.", "A learned potential (PET-OMat) gave DFT its first guess, and found no other low minimum by pushing the atoms around this vacancy."]}, "run_times": {"this_property": ["The learned potential PET-OMat, relaxations of a supercell with a vacancy (63 atoms, 1 defect position): 42 s on 16 vCPUs (AMD EPYC).", "r²SCAN relaxation in a fixed cell, 4 runs (3×3×3 k-mesh): from 39 s (63 atoms, 5 steps) to 4.4 min (63 atoms, spin-polarised, 4 steps) on 16 vCPUs (AMD EPYC), summing to 6.9 min.", "r²SCAN single point, 5 runs (63 atoms, spin-polarised): from 60 s (3×3×3 k-mesh) to 31 min (192 k-points) on 16 vCPUs (AMD EPYC), summing to 40 min.", "r²SCAN single point, 2 runs (4 atoms): 6 s (432 k-points) and 16 s (3,072 k-points) on 4 vCPUs (AMD EPYC).", "Together these used 13 vCPU-hours.", "Its runs, timed or not, include those on the perfect crystal, but not any shared ones behind its element's energy."]}}